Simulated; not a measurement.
{"formula": "Ni2Ge", "space_group": "P4/nmm", "property": "relaxed structure and formation energy", "method": {"name": "r²SCAN", "program": "dft", "known_error": "On alloys and other crystals with few anions or none in our tests, it missed measured formation enthalpies by 0.05 eV per atom and volumes by 1.5% on average. Its competing phases and elements may have used any of our builds. Put on one zero, their energies agreed within 0.13 meV per atom in nine of ten, but about one magnetic run in fifty ended in another state."}, "notes": ["A learned potential took the relaxation's first steps, and DFT finished it. No distortion of lower symmetry was looked for, except any that an order of spins or orbitals brings, so the crystal may be unstable against one.", "The hull is built from a list of measured and predicted phases of these elements, in the same method. Most of those were relaxed by a learned potential and then loosely by DFT, which in a few left the potential's cell as it was.", "In our tests the cohesive energies of 22 transition metals missed by 0.4 eV per atom on average, and a compound carries its elements' errors in proportion.", "The states at the Fermi level are averaged over about 0.1 eV.", "A label such as Ni1 counts that element's sites, in the structure's order.", "The formation energy is relative to ferromagnetic fcc Ni and diamond Ge."], "values": {"formation_energy_eV_per_atom": -0.236, "energy_above_hull_meV_per_atom": 25, "cohesive_energy_eV_per_atom": 4.63, "band_gap_eV": 0.0, "states_at_fermi_level_per_eV_per_atom": 0.26, "unenhanced_sommerfeld_coefficient_mJ_per_K2_per_mol_of_atoms": 0.62, "density_g_per_cm3": 8.69, "volume_Å3_per_atom": 12.1, "magnetic_order": "none", "dimensions_of_bonding": 3, "is_polar": false, "nearest_neighbours_Å": {"Ni–Ge": 2.3}, "neighbours": {"Ni1": "4 Ge at 2.36 Å and 8 Ni (4 at 2.47 and 4 at 2.71 Å) [cuboctahedron]", "Ni2": "5 Ge (1 at 2.30 and 4 at 2.52 Å) and 4 Ni at 2.71 Å", "Ge": "9 Ni (1 at 2.30, 4 at 2.36 and 4 at 2.52 Å)"}, "shortest_distances_of_other_pairs_Å": {"Ge–Ge": 3.49}, "lowest_mixture_of_other_formulas": [{"formula": "Ni5Ge3", "space_group": "C2/c", "share_of_atoms": 0.667, "formation_energy_eV_per_atom": -0.27, "structure_is_from": "the Materials Project"}, {"formula": "Ni3Ge", "space_group": "Pm-3m", "share_of_atoms": 0.333, "formation_energy_eV_per_atom": -0.244, "structure_is_from": "the Materials Project"}], "energy_above_that_mixture_meV_per_atom": 25}, "measured": ["Measured on Ni2Ge (Pnma): formation enthalpy -110.1 kJ/mol.", "Measured on Ni2Ge (Pnma): formation enthalpy -26.3 kcal/mol (298 K).", "Measured on Ni2Ge (Pnma): formation enthalpy -110.1 kJ/mol, or -0.3804 eV/atom."], "structure": {"origin_choice": 2, "cell": {"a": 3.492, "c": 5.953}, "sites": [["Ni", "2a", 0.75, 0.25, 0], ["Ni", "2c", 0.25, 0.25, 0.3479], ["Ge", "2c", 0.25, 0.25, 0.7336]], "relaxed_in": "r²SCAN", "before_relaxation": {"source": "a calculated one from the Alexandria database", "space_group": "P4/nmm", "origin_choice": 2, "cell": {"a": 3.527, "c": 6.031}, "sites": [["Ni", "2a", 0.75, 0.25, 0], ["Ni", "2c", 0.25, 0.25, 0.348], ["Ge", "2c", 0.25, 0.25, 0.7329]]}}, "notes_on_the_results": {"notes": ["Another structure of this formula, one from the Materials Project in space group Pnma, lies 22 meV per atom below the crystal. That structure has a formation energy of −0.258 eV per atom and 11.6 Å³ per atom, and is listed with 12 atoms in its primitive cell. On its own mesh of k-points, that structure's gap is zero in r²SCAN. The Materials Project or the COD lists a sample in that space group.", "No lower state came from starting with parallel spins.", "Its electrons could fill whole bands, but these overlap the next by at least 1.66 eV."]}, "run_times": {"relaxation_and_ground_state": ["The learned potential PET-OMat, first guess at the structure, which DFT may not use (6 atoms): 8 s on 4 vCPUs (AMD EPYC).", "r²SCAN single point, 5 runs (6 atoms): from 6 s (392 k-points, light settings) to 11 s (1,210 k-points) on 4 vCPUs (AMD EPYC), summing to 43 s.", "r²SCAN relaxation (6 atoms, 486 k-points, 7 steps): 14 s on 4 vCPUs (AMD EPYC).", "r²SCAN single point with band energies (6 atoms, 576 k-points, bands at 270 k-points): 15 s on 4 vCPUs (AMD EPYC).", "Together these used 5.3 vCPU-minutes."]}}